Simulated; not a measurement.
{"formula": "Cm2GeMoO8", "space_group": "I-4", "property": "refractive index and optical absorption", "method": {"name": "r²SCAN by independent particles, moved to HSE06's gap, without excitons, local fields, phonons or spin–orbit coupling", "program": "dft", "known_error": "We have no test on magnets, and in our tests on 54 other crystals with direct gaps over 1.2 eV, it missed the refractive index measured below the gap by 3% on average."}, "notes": ["In a magnet one shift for all transitions is crude, and those within an ion's own shell, which colour many such crystals, are missing. If p, d or f levels of Cm form a band edge, spin–orbit coupling mixes them, which can brighten a weak or forbidden transition, though not one that parity forbids. r²SCAN misplaces the f levels of Cm, so the transitions from or to them are unreliable.", "Spin–orbit coupling, which is left out, narrows the band gap by an estimated 0.58 eV, and may move the onsets by as much. A solar cell's efficiency could be far from this one.", "The onsets share the error of HSE06's gap. We have no test on such magnets, and in our tests on four magnetic dioxides of actinides HSE06 missed the measured gap by 0.3 eV on average.", "Coordinates of k are in the reciprocal axes of the conventional cell.", "The remaining notes are on the crystal's structure and ground state.", "Nearly all the compounds of Cm from which the hull is built are copies of like elements' compounds, so a missing competing phase is likelier than usual.", "The gap in r²SCAN is typically 20 to 30% too narrow, by our tests.", "With spin–orbit coupling a gap in r²SCAN is usually too narrow, so it needn't be nearer the real one than the gap without.", "r²SCAN can choose the wrong magnetic order, or give one to a crystal that really has none."], "structure": {"cell": {"a": 5.199, "c": 11.376}, "sites": [["Cm", "2a", 0, 0, 0], ["Cm", "2c", 0, 0.5, 0.25], ["Ge", "2b", 0, 0, 0.5], ["Mo", "2d", 0, 0.5, 0.75], ["O", "8g", 0.1479, 0.2466, 0.8305], ["O", "8g", 0.1591, 0.7609, 0.4148]], "relaxed_in": "r²SCAN", "starting_structure": "a guess, made by putting other elements into another crystal's structure, with its cell estimated from like compounds, by learned potentials and a fit to DFT's volumes"}, "values": {"refractive_index_at_long_wavelengths": 2.14, "electronic_permittivity": 4.6, "refractive_index_at_589_nm": 2.21, "refractive_index_at_589_nm_by_polarisation": {"across c": 2.24, "along c": 2.14}, "birefringence_at_long_wavelengths": 0.082, "birefringence_at_589_nm": 0.096, "abbe_number": 24, "onset_of_direct_absorption_at_1_per_μm_eV": 3.84, "onset_above_band_gap_eV": 0.13, "onset_of_direct_absorption_at_10_per_μm_eV": 3.92, "direct_absorption_at_589_nm_per_μm": 0, "efficiency_of_an_ideal_solar_cell_0.5_μm_thick_by_direct_absorption_percent": 0.2}, "ground_state": {"method": "r²SCAN", "program": "dft", "energy_above_hull_meV_per_atom": 0, "magnetic_order": "ferrimagnetic"}, "notes_on_the_results": {"notes": ["Every transition is moved up by 1.36 eV, which makes the least direct gap 3.78 eV, as in HSE06. The band gap in HSE06 is 3.71 eV, and without phonons nothing is absorbed between the two.", "The transition across r²SCAN's least direct gap, at the zone-boundary point k = (0.5, 0.5, 0), is forbidden or nearly so: its Kane energy 2|p|²/m is under 0.01 eV. The first transition at that point whose mean Kane energy is 1 eV or more lies 2.69 eV higher.", "The polarisations' onsets lie close together: their spread, from where one reaches 1 per μm to where all do, is 0.01 eV.", "Up to 11 eV, the mean ε₂, smoothed by 0.1 eV, has peaks of 2.7 at 4.4 eV, 4.6 at 6.7 eV, 4.4 at 8.2 eV and 5.6 at 9.9 eV.", "The remaining notes are on the crystal's structure and ground state.", "Its opposed Cm moments are equal, as in an antiferromagnet, and it counts as ferrimagnetic only because no symmetry relates their sites."]}, "run_times": {"this_property": ["HSE06 single point with band energies (12 atoms, 4×4×4 k-mesh, bands at 4 k-points, spin-polarised): 3.1 min on 16 vCPUs (Intel Xeon).", "r²SCAN single point with independent-particle optics, 2 runs (12 atoms, 256 k-points, spin-polarised): 3.1 min (1 k-point for the optics, 47 empty bands) and 16 min (64 empty bands, k·p interpolation between the k-points) on 4 vCPUs (Intel Xeon).", "Together these used 2.1 vCPU-hours."]}}